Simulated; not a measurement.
{"property": "adsorption energy", "adsorbate": "Hf(NMe2)4", "adsorbate_name": "tetrakis(dimethylamido)hafnium", "adsorbate_formula": "C8H24HfN4", "surface": "bare Ag(111)", "series": ["Adsorption of Hf(NMe2)4 on the close-packed faces of bare metals, changing the metal"], "definition": "The energy of the slab with one adsorbate, less those of the relaxed clean slab and the free adsorbate, so that a negative one means binding. It has no zero-point, thermal or spin–orbit term.", "method": "Plane-wave PAW DFT, with a dipole correction and Gaussian smearing of 0.2 eV, extrapolated to none. r²SCAN+rVV10 relaxed the slabs at a cutoff of 570 eV with a shifted 2×2 mesh, and their energies are single points with a shifted 4×4 mesh. rev-vdW-DF2 and vdW-DF2 each relaxed the lowest structure and its references again, with no search of its own (so a looser form may be lower in it) and with the slab scaled to its own lattice, at 510 eV (570 for vdW-DF2). The free adsorbate is in a box, at Γ with 0.01 eV of smearing, relaxed from a conformer that the learned potential OrbMol chose. The DFT code's cutoffs are the middle of a smooth edge, and its single points have its search for lower electronic states. The slab's runs have no spin.", "slab": "The slab was cut from the bulk crystal, with 4 atomic layers. The lowest 2 are held at the bulk's places. Its cell has 64 Ag, and one adsorbate on one side, which is 0.87 per nm².", "search": "The learned potential PET-MAD with D3 and another learned potential proposed poses from 240 starts and 48 further moves. DFT took a few steps in 10 trials, and went on to relax 4. The search was for the whole molecule, and didn't look for its reactions, whose products may lie much lower. Starts were put in contact, so a barrier may lie between the gas and a structure here.", "known_errors": "Against 16 measured energies of NH₃ and small organic molecules on Cu, Ag, Au and Pt, r²SCAN+rVV10 failed our check. It missed them by 0.22 eV on average (31% of their mean), always binding too strongly, and changes between like cases by 0.22 eV (42%). The other methods' errors in the energies were 11% in rev-vdW-DF2, 34% in vdW-DF2 and 55% in RPBE (4 cases). None of those adsorbates had Hf. Against the RPA on its own structures, on Cu, Ru, Mo and TiN, r²SCAN+rVV10 bound molecules more strongly by 0.42 eV on average (44%, in 38 cases), and atoms and radicals by 0.45 eV (12%, in 17). rev-vdW-DF2 did so by 21% and 13%. In 70 random cases, two searches that were at least as thorough as this one differed by over 0.05 eV in five (by up to 1.2 eV, or about 50%), and in a sixth only one of them found a minimum with the molecule whole. So a lower structure is missed in a few per cent or more. In 25 cases, 1.3 to 2 times the area moved the energy by 0.02 eV on average (1%), and 0.19 at most. On ten metallic faces two more held layers moved CO's and O's energies by 0.06 eV on average (2%), and by 0.13 at most.", "adsorption_energy_eV": {"r²SCAN+rVV10": -1.6, "rev-vdW-DF2": -1.13, "vdW-DF2": -0.75}, "agreement": "The 3 functionals agree on the sign. They span 0.85 eV, or 53% of r²SCAN+rVV10's value.", "log10_of_the_desorption_rate_per_s": {"about": "Only an estimate, which takes the binding energy for the barrier. Its prefactor of 1e16 per second is assumed, and could be off by two or three powers of ten. Each 0.1 eV of error in the energy is about another, and r²SCAN+rVV10 mostly binds too strongly, so the true rate is probably higher, and may lie outside the range. A reaction may come first.", "150 °C": {"r²SCAN+rVV10": -3, "range_over_the_functionals": [-3, 7]}, "300 °C": {"r²SCAN+rVV10": 2, "range_over_the_functionals": [2, 9]}}, "in_r²SCAN+rVV10": {"geometry": {"about": "A bond here is a distance within 0.4 Å of the sum of two covalent radii, or 0.3 Å with H.", "binding": "Its Hf is bonded to 1 Ag of the surface; 1 of its N is bonded to 1 Ag of the surface.", "bonds_to_the_surface": {"adsorbate Hf (which had bonds to 4 N) to surface Ag": {"ang": [3.31], "bond_index_ICOBI": [null]}, "adsorbate N (which had bonds to 2 C and 1 Hf) to surface Ag": {"ang": [2.55], "bond_index_ICOBI": [0.1]}}, "height_of_its_lowest_N_over_the_outermost_Ag_ang": 2.66, "its_most_changed_bonds_free_and_adsorbed_ang": {"Hf–N": [[2.034, 2.098], [2.034, 2.085], [2.035, 2.05], [2.034, 2.046]], "C–N": [[1.445, 1.459], [1.445, 1.456], [1.449, 1.459], [1.445, 1.45]]}, "angles_free_and_adsorbed_deg": {"at its bonded N": [[112.0, 117.9, 129.9], [108.4, 113.8, 124.9]]}, "largest_move_in_the_slab_but_for_H_ang": {"Ag": 0.13}, "shortest_distance_to_its_periodic_images_ang": 3.85}, "parts_of_the_energy_eV": {"straining_the_slab": 0.08, "straining_the_adsorbate": 0.75, "between_its_periodic_images_without_the_slab": -0.03, "joining_the_two_in_those_shapes": -2.4}, "rVV10's_term_within_the_whole_eV": -1.12, "bader_charges_e": {"net_on_the_adsorbate's_atoms": 0.1, "at_its_closest_bonds_before_and_after": {"adsorbate Hf (which had bonds to 4 N)": [2.4, 2.37], "adsorbate N (which had bonds to 2 C and 1 Hf)": [-1.27, -1.22], "surface Ag": [-0.02, -0.04]}}, "dipole_of_the_free_adsorbate_debye": 0.01, "work_function_clean_and_covered_eV": [4.51, 3.31], "d_band_centre_of_the_clean_site_from_the_fermi_level_eV": {"Ag": -4.39}, "structure": {"about": "In Å, from the slab's nearest atom, with z along the outward normal.", "cell_ang": [[11.53, 0.0, 0.0], [-5.765, 9.985, 0.0], [0.0, 0.0, 31.0]], "adsorbate": ["Hf -2.85 -3.30 3.02", "C -6.04 -2.85 3.00", "N -4.70 -2.37 2.74", "C -4.59 -0.99 3.19", "H -6.29 -2.81 4.07", "H -6.79 -2.23 2.48", "H -6.18 -3.87 2.64", "H -5.25 -0.33 2.60", "H -3.58 -0.60 3.06", "H -4.86 -0.89 4.25", "C -1.66 -6.23 3.03", "N -2.79 -5.37 2.71", "C -4.01 -6.06 3.10", "H -1.80 -7.24 2.62", "H -0.73 -5.85 2.59", "H -1.52 -6.33 4.12", "H -4.90 -5.44 2.92", "H -3.99 -6.35 4.16", "H -4.16 -6.98 2.50", "C -0.82 -0.81 3.08", "N -1.11 -2.22 2.95", "C 0.08 -3.00 3.26", "H -1.64 -0.19 2.72", "H 0.07 -0.53 2.48", "H -0.60 -0.53 4.12", "H -0.14 -4.07 3.29", "H 0.87 -2.85 2.50", "H 0.50 -2.71 4.24", "C -2.02 -2.72 6.03", "N -2.93 -3.29 5.07", "C -4.07 -3.87 5.75", "H -1.18 -2.23 5.54", "H -2.52 -1.96 6.65", "H -1.62 -3.48 6.72", "H -4.79 -4.30 5.05", "H -3.76 -4.68 6.44", "H -4.60 -3.12 6.35"], "nearest_atoms_of_the_slab": ["Ag 0.00 0.00 0.00", "Ag -7.24 -2.51 -0.01", "Ag -2.88 -5.01 0.18", "Ag -4.34 -7.52 0.01", "Ag 1.44 -2.51 0.02", "Ag -4.34 -2.50 0.18", "Ag -1.44 -7.52 0.00", "Ag -5.78 0.01 0.01", "Ag 0.02 -5.01 0.02", "Ag -1.45 -2.51 0.13", "Ag -5.80 -5.02 0.01", "Ag -2.89 0.01 0.02", "Ag 1.44 -7.50 0.04", "Ag 2.87 -0.01 0.04", "Ag -8.66 -5.01 0.05", "Ag -1.45 2.49 0.05"]}}, "as_the_other_functionals_relaxed_it": {"rev-vdW-DF2": {"lattice_longer_by_percent": 0.8, "binding": "Its Hf is bonded to 1 Ag of the surface.", "bond_from_its_Hf_to_Ag_ang": 3.37}, "vdW-DF2": {"lattice_longer_by_percent": 6.2, "binding": "No atom of it is within bonding distance of the surface, and it has no ordinary hydrogen bond.", "distance_from_its_Hf_to_Ag_ang": 4.05}}, "orbital_levels_from_the_vacuum_eV": {"about": "An empty level within 1.2 eV of the vacuum is left out.", "r²SCAN+rVV10": {"free_adsorbate": {"highest_filled": -4.74}}}, "runs_below": "They are those on the slab with its adsorbate, and any that ran out of memory. The references' had like inputs, and are left out with their warnings. The first steps were stopped after six on purpose, which the DFT code can call a failure.", "run_times": ["run in the DFT code that needed more memory: 73 s on 8 vCPUs (AMD EPYC).", "relaxations with a learned potential, and not DFT (101 atoms): 44 s on one shared H100.", "search for poses with the learned potential PET-MAD-S 1.6.0 and D3 (101 atoms): 1,746 s on 16 vCPUs (AMD EPYC).", "r²SCAN+rVV10 first steps from several poses in the DFT code, 3 runs (101 atoms): 869 to 4,546 s each on 8 vCPUs (AMD EPYC, Intel Xeon).", "r²SCAN+rVV10 relaxation, 4 runs (101 atoms): 622 to 1,174 s each on 8 vCPUs (AMD EPYC, Intel Xeon).", "run in the DFT code that needed more memory: 681 s on 16 vCPUs (Intel Xeon).", "r²SCAN+rVV10 single point (101 atoms): 1,432 s on 32 vCPUs (Intel Xeon).", "rev-vdW-DF2 relaxation (101 atoms): 343 s on 8 vCPUs (AMD EPYC).", "rev-vdW-DF2 single point (101 atoms): 453 s on 16 vCPUs (Intel Xeon).", "vdW-DF2 relaxation (101 atoms): 1,506 s on 8 vCPUs (Intel Xeon).", "vdW-DF2 single point (101 atoms): 699 s on 32 vCPUs (Intel Xeon)."]}